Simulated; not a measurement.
{"formula": "FeCo2Ge2", "space_group": "Pmma", "property": "electric field gradients and quadrupole couplings", "method": {"name": "r²SCAN", "program": "dft", "known_error": "In our tests on 74 crystals, none a known magnet or with a U, 83 quadrupole couplings lay typically 10% from the measured ones, but small ones can be far off, and in four salts with nearly degenerate d orbitals Fe's Mössbauer splittings were mostly 1.6 to 3 times too large."}, "notes": ["The gradients are for atoms at rest. Vzz is the tensor's principal value of largest size. A coupling is the size of eQVzz/h, for the isotope's tabulated quadrupole moment Q (Stone, IAEA, INDC(NDS)-0833, 2021). A site's number counts its element's sites in the structure's order.", "The gradients are those of the magnetic state, whose order, uneven filling of the orbitals or slight distortion can give a site a gradient or an asymmetry that the structure's symmetry forbids. Where it makes a site's atoms differ, the largest is given. An NQR line leaves out the hyperfine field of that order, which would split it.", "The remaining notes are on the crystal's structure and ground state.", "r²SCAN puts the magnetic metals Cr, Fe and Co too low in energy beside many of their compounds, so one that has been made can seem unstable, most of all where that element is among its competing phases.", "r²SCAN can give a metal moments that are too large, or that the real one lacks, and can choose the wrong order."], "caution": "Some of these results are doubtful; see the notes after them.", "values": {"sites": {"Fe": {"Vzz_1e21_V_per_m2": -7.52, "asymmetry": 0.99}, "Co1": {"Vzz_1e21_V_per_m2": -2.05, "asymmetry": 0.47, "Vzz_axis": "towards a neighbouring Co", "isotope": "59Co", "quadrupole_coupling_size_MHz": 20.9, "highest_NQR_line_MHz": 4.37}, "Co2": {"Vzz_1e21_V_per_m2": -2.05, "asymmetry": 0.0, "Vzz_axis": "along b", "isotope": "59Co", "quadrupole_coupling_size_MHz": 20.9, "highest_NQR_line_MHz": 4.47}, "Ge1": {"Vzz_1e21_V_per_m2": -13.7, "asymmetry": 0.26, "isotope": "73Ge", "quadrupole_coupling_size_MHz": 65.1, "highest_NQR_line_MHz": 10.8}, "Ge2": {"Vzz_1e21_V_per_m2": 7.63, "asymmetry": 0.84, "isotope": "73Ge", "quadrupole_coupling_size_MHz": 36.2, "highest_NQR_line_MHz": 5.67}}}, "structure": {"cell": {"a": 4.974, "b": 3.788, "c": 6.719}, "sites": [["Fe", "2a", 0, 0, 0], ["Co", "2d", 0, 0.5, 0.5], ["Co", "2f", 0.25, 0.5, 0.165], ["Ge", "2e", 0.25, 0, 0.3828], ["Ge", "2f", 0.25, 0.5, 0.8044]], "relaxed_in": "r²SCAN", "starting_structure": "a calculated one from the Alexandria database"}, "ground_state": {"method": "r²SCAN", "program": "dft", "energy_above_hull_meV_per_atom": 110, "magnetic_order": "ferromagnetic", "kind_of_order_is_decided_in_this_method": false}, "notes_on_the_results": {"notes": ["By Löwdin's projections, Co1's d orbitals hold 8.01 electrons, and dxy + dx²−y² − (dxz + dyz)/2 − dz² is +0.07, with z along the axis of Vzz; Co2's d orbitals hold 7.97 electrons, and dxy + dx²−y² − (dxz + dyz)/2 − dz² is −0.04, with z along the axis of Vzz. These counts move charge from anions to cations, so they compare only between sites with like neighbours, and to about 0.03 electron. A positive imbalance makes Vzz more positive, but uneven p orbitals, which aren't counted, often outweigh it.", "At Fe, Ge1 and Ge2, a coarser mesh of k-points may change the gradient by up to a quarter, or by 0.04 × 10²¹ V/m² where it is small.", "Where the asymmetry is near 1, Vzz's sign and axis say little.", "The remaining notes are on the crystal's structure and ground state.", "The magnetic order is undecided, since the lowest states are too close to rank with confidence."]}, "run_times": {"this_property": ["r²SCAN single point with electric field gradients, 2 runs (10 atoms, spin-polarised): 81 s (1,512 k-points) and 3.0 min (3,072 k-points) on 16 vCPUs (AMD EPYC).", "r²SCAN single point (10 atoms, 704 k-points, spin-polarised): 57 s on 16 vCPUs (AMD EPYC).", "Together these used 85 vCPU-minutes."]}}